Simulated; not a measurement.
{"formula": "BaCu", "space_group": "Pnma", "property": "Bader charges", "method": {"name": "r²SCAN, with Bader's analysis of the density", "program": "our DFT code", "known_error": "In our tests on over 100 crystals, our DFT code's and VASP's mean charges of an element differed by 0.01 e in the median, and by about 0.3 e at most, in perchlorates, where our DFT code's match a calculation with all the electrons."}, "notes": ["A Bader charge is not an oxidation state: in a salt it's usually smaller, and in an alloy it also counts how the atoms share the space.", "Our own script averages the atoms' charges, and gives any maximum of the density on a bond between two like atoms of a non-metal or metalloid to those atoms.", "Electrons between the atoms, as in an electride, count as an atom's unless the density has a maximum there."], "caution": "The crystal's structure or ground state is in some doubt; see the notes after the results.", "structure": {"cell": {"a": 8.36, "b": 4.434, "c": 7.601}, "sites": [["Ba", "4c", 0.193, 0.25, 0.1834], ["Cu", "4c", 0.017, 0.25, 0.5631]], "relaxed_in": "r²SCAN", "starting_structure": "a guess, made by putting other elements into another crystal's structure, and relaxing or resizing it with learned potentials"}, "values": {"mean_charges_e": {"Ba": 0.97, "Cu": -0.97}, "mean_basin_volumes_Å3": {"Ba": 38.4, "Cu": 32.1}}, "ground_state": {"method": "r²SCAN", "program": "our DFT code", "energy_above_hull_meV_per_atom": 46, "magnetic_order": "none"}, "notes_on_the_results": {"notes": ["The remaining notes are on the crystal's structure and ground state.", "The crystal's relaxation moved far from the starting structure.", "The crystal lies 46 meV per atom above another structure of this formula, one from the Materials Project in space group P6_3/mmc."]}, "run_times": {"this_property": ["Our DFT code, r²SCAN single point with Bader charges (8 atoms, 320 k-points): 64 s on 4 vCPUs (Intel Xeon)."]}}